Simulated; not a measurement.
{"formula": "K2Mg[B6O7(OH)6]2·4H2O", "space_group": "P-1", "property": "electric field gradients and quadrupole couplings", "method": {"name": "r²SCAN", "program": "dft", "known_error": "In our tests on 74 crystals, 83 quadrupole couplings of various elements lay typically 10% from the measured ones, and within 25% four times in five, though small ones can be far off."}, "notes": ["The gradients are for atoms at rest. Vzz is the tensor's principal value of largest size. A coupling is the size of eQVzz/h, for the isotope's tabulated quadrupole moment Q (Stone, IAEA, INDC(NDS)-0833, 2021). A site's number counts its element's sites in the structure's order.", "Our tests had no ²H. Where water or a CH₃, NH₃ or NH₄ group turns, a measured coupling is an average, and can be far smaller.", "The remaining notes are on the crystal's structure and ground state.", "The gap in r²SCAN is typically 20 to 30% too narrow, by our tests."], "caution": "Some of these results are doubtful; see the notes after them.", "values": {"sites": {"K": {"Vzz_1e21_V_per_m2": 0.95, "asymmetry": 0.52, "isotope": "39K", "quadrupole_coupling_size_MHz": 1.38, "highest_NQR_line_MHz": 0.722}, "Mg": {"Vzz_1e21_V_per_m2": -0.72, "asymmetry": 0.25, "isotope": "25Mg", "quadrupole_coupling_size_MHz": 3.48, "highest_NQR_line_MHz": 1.03}, "H1": {"Vzz_1e21_V_per_m2": 3.46, "asymmetry": 0.12, "isotope": "2H", "quadrupole_coupling_size_MHz": 0.239, "highest_NQR_line_MHz": 0.187}, "H2": {"Vzz_1e21_V_per_m2": 3.4, "asymmetry": 0.09, "isotope": "2H", "quadrupole_coupling_size_MHz": 0.235, "highest_NQR_line_MHz": 0.182}, "H3": {"Vzz_1e21_V_per_m2": 3.5, "asymmetry": 0.09, "isotope": "2H", "quadrupole_coupling_size_MHz": 0.242, "highest_NQR_line_MHz": 0.186}, "H4": {"Vzz_1e21_V_per_m2": 2.76, "asymmetry": 0.15, "isotope": "2H", "quadrupole_coupling_size_MHz": 0.191, "highest_NQR_line_MHz": 0.15}, "H5": {"Vzz_1e21_V_per_m2": 3.66, "asymmetry": 0.12, "isotope": "2H", "quadrupole_coupling_size_MHz": 0.253, "highest_NQR_line_MHz": 0.197}, "H6": {"Vzz_1e21_V_per_m2": 3.91, "asymmetry": 0.11, "isotope": "2H", "quadrupole_coupling_size_MHz": 0.27, "highest_NQR_line_MHz": 0.21}, "H7": {"Vzz_1e21_V_per_m2": 2.99, "asymmetry": 0.1, "isotope": "2H", "quadrupole_coupling_size_MHz": 0.207, "highest_NQR_line_MHz": 0.16}, "H8": {"Vzz_1e21_V_per_m2": 3.52, "asymmetry": 0.1, "isotope": "2H", "quadrupole_coupling_size_MHz": 0.243, "highest_NQR_line_MHz": 0.188}, "H9": {"Vzz_1e21_V_per_m2": 3.44, "asymmetry": 0.1, "isotope": "2H", "quadrupole_coupling_size_MHz": 0.237, "highest_NQR_line_MHz": 0.184}, "H10": {"Vzz_1e21_V_per_m2": 3.67, "asymmetry": 0.07, "isotope": "2H", "quadrupole_coupling_size_MHz": 0.254, "highest_NQR_line_MHz": 0.195}, "B1": {"Vzz_1e21_V_per_m2": 2.47, "asymmetry": 0.2, "Vzz_axis": "at 89° to its shortest bond (to O)", "isotope": "11B", "quadrupole_coupling_size_MHz": 2.43, "highest_NQR_line_MHz": 1.22}, "B2": {"Vzz_1e21_V_per_m2": 0.88, "asymmetry": 0.11, "Vzz_axis": "towards a neighbouring O", "isotope": "11B", "quadrupole_coupling_size_MHz": 0.859, "highest_NQR_line_MHz": 0.43}, "B3": {"Vzz_1e21_V_per_m2": 0.62, "asymmetry": 0.62, "Vzz_axis": "towards a neighbouring O", "isotope": "11B", "quadrupole_coupling_size_MHz": 0.606, "highest_NQR_line_MHz": 0.322}, "B4": {"Vzz_1e21_V_per_m2": 0.7, "asymmetry": 0.65, "Vzz_axis": "towards a neighbouring O", "isotope": "11B", "quadrupole_coupling_size_MHz": 0.691, "highest_NQR_line_MHz": 0.369}, "B5": {"Vzz_1e21_V_per_m2": 2.44, "asymmetry": 0.13, "Vzz_axis": "at 89° to its shortest bond (to O)", "isotope": "11B", "quadrupole_coupling_size_MHz": 2.39, "highest_NQR_line_MHz": 1.2}, "B6": {"Vzz_1e21_V_per_m2": 2.5, "asymmetry": 0.12, "Vzz_axis": "at 89° to its shortest bond (to O)", "isotope": "11B", "quadrupole_coupling_size_MHz": 2.46, "highest_NQR_line_MHz": 1.23}, "O1": {"Vzz_1e21_V_per_m2": -11.8, "asymmetry": 0.93, "isotope": "17O", "quadrupole_coupling_size_MHz": 7.31, "highest_NQR_line_MHz": 1.95}, "O2": {"Vzz_1e21_V_per_m2": 11.0, "asymmetry": 0.97, "isotope": "17O", "quadrupole_coupling_size_MHz": 6.78, "highest_NQR_line_MHz": 1.8}, "O3": {"Vzz_1e21_V_per_m2": 10.8, "asymmetry": 0.44, "isotope": "17O", "quadrupole_coupling_size_MHz": 6.66, "highest_NQR_line_MHz": 1.93}, "O4": {"Vzz_1e21_V_per_m2": 8.81, "asymmetry": 0.42, "isotope": "17O", "quadrupole_coupling_size_MHz": 5.45, "highest_NQR_line_MHz": 1.59}, "O5": {"Vzz_1e21_V_per_m2": 8.47, "asymmetry": 0.17, "isotope": "17O", "quadrupole_coupling_size_MHz": 5.24, "highest_NQR_line_MHz": 1.56}, "O6": {"Vzz_1e21_V_per_m2": -12.1, "asymmetry": 0.86, "isotope": "17O", "quadrupole_coupling_size_MHz": 7.5, "highest_NQR_line_MHz": 2.03}, "O7": {"Vzz_1e21_V_per_m2": -9.65, "asymmetry": 0.98, "isotope": "17O", "quadrupole_coupling_size_MHz": 5.97, "highest_NQR_line_MHz": 1.59}, "O8": {"Vzz_1e21_V_per_m2": -12.9, "asymmetry": 0.02, "isotope": "17O", "quadrupole_coupling_size_MHz": 7.96, "highest_NQR_line_MHz": 2.39}, "O9": {"Vzz_1e21_V_per_m2": 8.78, "asymmetry": 0.3, "isotope": "17O", "quadrupole_coupling_size_MHz": 5.44, "highest_NQR_line_MHz": 1.6}, "O10": {"Vzz_1e21_V_per_m2": -14.5, "asymmetry": 0.79, "isotope": "17O", "quadrupole_coupling_size_MHz": 8.99, "highest_NQR_line_MHz": 2.46}, "O11": {"Vzz_1e21_V_per_m2": 7.72, "asymmetry": 0.34, "isotope": "17O", "quadrupole_coupling_size_MHz": 4.78, "highest_NQR_line_MHz": 1.4}, "O12": {"Vzz_1e21_V_per_m2": 10.8, "asymmetry": 0.69, "isotope": "17O", "quadrupole_coupling_size_MHz": 6.66, "highest_NQR_line_MHz": 1.85}, "O13": {"Vzz_1e21_V_per_m2": 8.66, "asymmetry": 0.28, "isotope": "17O", "quadrupole_coupling_size_MHz": 5.36, "highest_NQR_line_MHz": 1.58}, "O14": {"Vzz_1e21_V_per_m2": 11.1, "asymmetry": 0.37, "isotope": "17O", "quadrupole_coupling_size_MHz": 6.87, "highest_NQR_line_MHz": 2.01}, "O15": {"Vzz_1e21_V_per_m2": 8.44, "asymmetry": 0.22, "isotope": "17O", "quadrupole_coupling_size_MHz": 5.22, "highest_NQR_line_MHz": 1.55}}}, "structure": {"cell": {"a": 7.487, "b": 7.769, "c": 10.8, "alpha": 108.05, "beta": 95.43, "gamma": 91.24}, "sites": [["K", "2i", 0.2635, 0.6334, 0.6017], ["Mg", "1a", 0, 0, 0], ["H", "2i", 0.0227, 0.3541, 0.0368], ["H", "2i", 0.1206, 0.0497, 0.6004], ["H", "2i", 0.1195, 0.3045, 0.2678], ["H", "2i", 0.1312, 0.9713, 0.7849], ["H", "2i", 0.1911, 0.2848, 0.7652], ["H", "2i", 0.2773, 0.4664, 0.862], ["H", "2i", 0.2796, 0.1889, 0.1058], ["H", "2i", 0.3051, 0.9679, 0.8745], ["H", "2i", 0.3893, 0.4291, 0.0594], ["H", "2i", 0.4004, 0.306, 0.6326], ["B", "2i", 0.1151, 0.5676, 0.296], ["B", "2i", 0.1331, 0.8963, 0.3557], ["B", "2i", 0.1685, 0.6993, 0.1183], ["B", "2i", 0.3342, 0.0153, 0.2065], ["B", "2i", 0.3625, 0.155, 0.4452], ["B", "2i", 0.4595, 0.7596, 0.0434], ["O", "2i", 0.0256, 0.7499, 0.0375], ["O", "2i", 0.0517, 0.0598, 0.6748], ["O", "2i", 0.0987, 0.4168, 0.336], ["O", "2i", 0.115, 0.5519, 0.1657], ["O", "2i", 0.133, 0.7309, 0.3908], ["O", "2i", 0.1801, 0.9202, 0.8543], ["O", "2i", 0.2063, 0.1142, 0.1436], ["O", "2i", 0.2265, 0.8656, 0.2319], ["O", "2i", 0.2309, 0.0415, 0.4611], ["O", "2i", 0.2741, 0.3869, 0.7725], ["O", "2i", 0.3242, 0.6389, 0.0442], ["O", "2i", 0.407, 0.299, 0.0365], ["O", "2i", 0.4237, 0.1345, 0.3268], ["O", "2i", 0.4415, 0.2967, 0.548], ["O", "2i", 0.4668, 0.936, 0.1176]], "relaxed_in": "r²SCAN", "starting_structure": "a calculated one from the Materials Project"}, "ground_state": {"method": "r²SCAN", "program": "dft", "energy_above_hull_meV_per_atom": 0, "magnetic_order": "none"}, "notes_on_the_results": {"notes": ["By Löwdin's projections, B1's p orbital along the axis of Vzz holds 0.53 electrons, and the two across it 0.61 each on average; B5's p orbital along the axis of Vzz holds 0.53 electrons, and the two across it 0.61 each on average; B6's p orbital along the axis of Vzz holds 0.52 electrons, and the two across it 0.61 each on average. These counts move charge from anions to cations, so they compare only between sites with like neighbours, and to about 0.03 electron. In our tests an imbalance of under 0.2 electron followed the gradient poorly.", "Where the asymmetry is near 1, Vzz's sign and axis say little."]}, "run_times": {"this_property": ["r²SCAN single point with electric field gradients (65 atoms, 72 k-points): 28 s on 16 vCPUs (AMD EPYC).", "r²SCAN single point (65 atoms, 72 k-points): 47 s on 16 vCPUs (AMD EPYC).", "Together these used 20 vCPU-minutes."]}}